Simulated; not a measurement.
{"formula": "C20H28Cu3N4O16", "space_group": "P-1", "property": "magnetic ground state among collinear orders", "method": {"name": "r²SCAN+rVV10", "program": "dft", "known_error": "On insulators without a U in our tests, it told rightly whether a magnet has a net moment or is an antiferromagnet in 124 of 135, missed measured ordered moments by 0.4 μB on average, and gave an order to 9 of 22 that really have none. Its competing phases and elements may have used any of our builds. Put on one zero, their energies agreed within 0.13 meV per atom in nine of ten, but about one magnetic run in fifty ended in another state."}, "notes": ["The moments are spins alone, and a site's is that within a sphere whose radius is about 0.4 of its atom's shortest bond.", "A label such as N1 counts that element's sites, in the structure's order.", "r²SCAN binds monovalent Cu in oxides too weakly against divalent Cu and the metal, by about 0.1 eV for each Cu atom in our test against measurement. So it makes Cu₂O unstable against CuO and Cu, though the real one is stable.", "Without a U, the gap in r²SCAN+rVV10 of a compound with moments on an open d shell can be several times too narrow."], "caution": "Some of these results are doubtful; see the notes after them.", "structure": {"cell": {"a": 7.559, "b": 8.784, "c": 10.204, "alpha": 98.8, "beta": 90.23, "gamma": 100.88}, "sites": [["N", "2i", 0.0003, 0.5928, 0.314], ["N", "2i", 0.3706, 0.7645, 0.3137], ["H", "2i", 0.0278, 0.1874, 0.7319], ["H", "2i", 0.0627, 0.452, 0.7764], ["H", "2i", 0.0695, 0.4757, 0.6237], ["H", "2i", 0.1003, 0.9536, 0.5026], ["H", "2i", 0.1501, 0.2441, 0.5939], ["H", "2i", 0.1536, 0.7737, 0.5251], ["H", "2i", 0.265, 0.0373, 0.8136], ["H", "2i", 0.2802, 0.5375, 0.9549], ["H", "2i", 0.2848, 0.7941, 0.966], ["H", "2i", 0.3192, 0.1339, 0.4172], ["H", "2i", 0.3752, 0.9336, 0.0724], ["H", "2i", 0.3685, 0.5785, 0.8216], ["H", "2i", 0.3947, 0.8103, 0.7041], ["H", "2i", 0.4276, 0.3074, 0.8021], ["Cu", "1a", 0, 0, 0], ["Cu", "2i", 0.2484, 0.5449, 0.3152], ["C", "2i", 0.0225, 0.2438, 0.6443], ["C", "2i", 0.1034, 0.2328, 0.2053], ["C", "2i", 0.1328, 0.8456, 0.45], ["C", "2i", 0.1667, 0.3012, 0.0783], ["C", "2i", 0.3011, 0.8849, 0.3764], ["C", "2i", 0.3873, 0.0554, 0.7598], ["C", "2i", 0.3817, 0.0396, 0.3693], ["C", "2i", 0.444, 0.524, 0.5612], ["C", "2i", 0.4607, 0.9299, 0.6989], ["C", "2i", 0.4771, 0.2062, 0.753], ["O", "2i", 0.0295, 0.0899, 0.1887], ["O", "2i", 0.1312, 0.2071, 0.9708], ["O", "2i", 0.1292, 0.3199, 0.3155], ["O", "2i", 0.2465, 0.4405, 0.0908], ["O", "2i", 0.2764, 0.6015, 0.8842], ["O", "2i", 0.2764, 0.9007, 0.0081], ["O", "2i", 0.2971, 0.5613, 0.5405], ["O", "2i", 0.4883, 0.4777, 0.3253]], "relaxed_in": "r²SCAN+rVV10", "starting_structure": "a measured one from the Crystallography Open Database"}, "values": {"magnetic_order": "ferrimagnetic", "kind_of_order_is_decided_in_this_method": false, "net_moment_μB_per_formula_unit": 1.0, "magnetisation_T": 0.018, "site_moments_μB": {"N1": 0.04, "N2": 0.06, "Cu1": -0.69, "Cu2": 0.66, "O1": -0.05, "O2": -0.05, "O3": 0.04, "O8": 0.04}, "list_of_orders": [{"order": "spins opposed in all of the Cu1–Cu2 pairs at 5.35 Å, none of the Cu2–Cu2 pairs at 5.37 Å, none at 5.58 Å and none of the Cu1–Cu2 pairs at 6.05 Å", "energy_meV_per_magnetic_atom": -5.9}, {"order": "the ground state's order (spins opposed in all of the Cu1–Cu2 pairs at 5.35 Å, none of the Cu2–Cu2 pairs at 5.37 Å, none at 5.58 Å and all of the Cu1–Cu2 pairs at 6.05 Å)", "energy_meV_per_magnetic_atom": -5.8}, {"order": "spins opposed in all of the Cu1–Cu2 pairs at 5.35 Å, all of the Cu2–Cu2 pairs at 5.37 Å, none at 5.58 Å and all of the Cu1–Cu2 pairs at 6.05 Å", "energy_meV_per_magnetic_atom": -5.8}, {"order": "parallel spins", "energy_meV_per_magnetic_atom": 0}]}, "ground_state": {"method": "r²SCAN+rVV10", "program": "dft", "energy_above_hull_meV_per_atom": 167}, "notes_on_the_results": {"notes": ["By their coarse meshes of k-points, the list's energies can be several meV off.", "The magnetic order is undecided, since the lowest states are too close to rank with confidence. One of them has opposed spins and no net moment, and the values are for another. Spins are opposed in all of the Cu1–Cu2 pairs at 5.35 Å and in none of the Cu2–Cu2 pairs at 5.37 Å.", "This is the lowest state found from 18 collinear starts. The list's distances and energies, per Cu, are from rougher runs with fewer k-points, on the structure relaxed from parallel spins. With the two compared states relaxed and with the full k-points, this state lies 6.3 meV per Cu below parallel spins. The list leaves out further states, from −5.8 up."]}}